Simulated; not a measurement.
{"formula": "Mg2PN3", "space_group": "Cmc2_1", "property": "lattice thermal conductivity", "of": {"temperature_K": 600}, "method": {"name": "the phonons' Boltzmann equation with three-phonon, four-phonon and isotope scattering, and wave-like tunnelling between branches, on forces from r²SCAN", "program": "The DFT code, phono3py 4.13 and FourPhonon 1.3, with our own scripts for the force constants", "known_error": "In our test of r²SCAN near 300 K on 44 crystals that are bonded in three dimensions, it lay typically 13% above single crystals' measured values and 50% above polycrystals', and one in ten was off by a factor of 2."}, "notes": ["The crystal is taken as perfectly ordered, and any mixing of its elements on one kind of site, as in a solid solution, would usually lower the conductivity, and greatly if their masses differ widely.", "The conductivity is a mean over directions, for the perfect lattice as it is at 0 K, whether or not that survives to this temperature.", "The force constants were fitted to the forces in 118 randomly displaced supercells, with Born charges found by perturbation theory with r²SCAN.", "The strongest bonds set the cubic forces' share, which says little of a loosely held atom.", "The carriers' medians are weighted by the heat that each mode carries, and that of the free path needn't be the product of the other two. These medians follow whichever modes still carry the heat, so more scattering can raise them.", "Branches are counted from the lowest at each wavevector.", "The phonons' mesh has 810 wavevectors, and a listed mode's share of the heat is that of all its equivalent wavevectors together. The modes nearest Γ also stand for the longer waves that the mesh misses, so their shares, and those of the lowest frequencies, depend on the mesh.", "Tunnelling between branches is in the conductivity, and is left out of the shares of the heat and of the medians. Tunnelling isn't calculated again for any figure in grains, with one isotope or without four-phonon scattering.", "The grains' walls are taken to scatter every phonon.", "Wavevectors q are in the reciprocal axes of the conventional cell.", "The remaining notes are on the crystal's structure and ground state.", "The gap in r²SCAN is typically 20 to 30% too narrow, by our tests."], "values": {"conductivity_W_per_m_K": 12, "conductivity_by_axis_W_per_m_K": {"a": 9.9, "b": 12, "c": 14}, "isotopically_pure_conductivity_W_per_m_K": 12, "conductivity_in_100_nm_grains_W_per_m_K": 8.4, "lattice_thermal_diffusivity_mm2_per_s": 3.7, "isochoric_heat_capacity_MJ_per_m3_K": 3.33, "heat_carriers": {"median_free_path_nm": 32, "median_speed_km_per_s": 5.4, "median_lifetime_ps": 5.7, "percent_of_heat_capacity_that_carries_half_the_heat": 0.73}, "frequency_below_which_heat_is_carried_cm-1": {"50%": 113, "90%": 321}, "percent_of_heat_by_frequency_cm-1": {"0 to 50": 10, "50 to 100": 34, "100 to 150": 20, "150 to 200": 13, "200 to 250": 8, "250 to 300": 4, "300 to 350": 3, "350 to 400": 3, "400 to 450": 1, "over 450": 4}, "percent_of_heat_by_branch": {"1": 21, "2": 28, "3": 24, "4": 5, "5": 4, "6": 2, "7 to 36": 16}, "modes_that_carry_the_most_heat": [{"branch": 2, "at": "q = (0, 1/9, 0)", "equivalent_wavevectors": 2, "frequency_cm-1": 44, "speed_km_per_s": 6.6, "lifetime_ps": 54, "percent_of_heat": 2.7}, {"branch": 3, "at": "q = (1/5, 1/9, 1/9)", "equivalent_wavevectors": 8, "frequency_cm-1": 120, "speed_km_per_s": 9.5, "lifetime_ps": 7.3, "percent_of_heat": 2.6}, {"branch": 2, "at": "q = (0, 0, 1/9)", "equivalent_wavevectors": 2, "frequency_cm-1": 52, "speed_km_per_s": 6.5, "lifetime_ps": 40, "percent_of_heat": 2.5}, {"branch": 3, "at": "q = (0, 1/9, 0)", "equivalent_wavevectors": 2, "frequency_cm-1": 63, "speed_km_per_s": 9.5, "lifetime_ps": 23, "percent_of_heat": 2.4}, {"branch": 3, "at": "q = (0, 1/9, 1/9)", "equivalent_wavevectors": 4, "frequency_cm-1": 102, "speed_km_per_s": 9.8, "lifetime_ps": 11, "percent_of_heat": 2.3}, {"branch": 3, "at": "q = (1/5, 0, 1/9)", "equivalent_wavevectors": 4, "frequency_cm-1": 99, "speed_km_per_s": 9.4, "lifetime_ps": 11, "percent_of_heat": 2.3}, {"branch": 1, "at": "q = (0, 1/9, 0)", "equivalent_wavevectors": 2, "frequency_cm-1": 32, "speed_km_per_s": 4.8, "lifetime_ps": 72, "percent_of_heat": 1.9}, {"branch": 3, "at": "q = (1/5, 0, 0)", "equivalent_wavevectors": 2, "frequency_cm-1": 68, "speed_km_per_s": 9.8, "lifetime_ps": 16, "percent_of_heat": 1.9}], "heat_capacity_weighted_anharmonic_linewidth_percent_of_frequency": 2.1, "cubic_forces_at_classical_thermal_displacements_percent_of_harmonic": 18, "four_phonon_percent_of_heat_carrying_phonons_scattering": 11, "tunnelling_percent_of_conductivity": 6}, "structure": {"cell": {"a": 9.724, "b": 5.653, "c": 4.707}, "sites": [["Mg", "8b", 0.1633, 0.1662, 0], ["P", "4a", 0, 0.338, 0.4778], ["N", "4a", 0, 0.3901, 0.1233], ["N", "8b", 0.1405, 0.1969, 0.5496]], "relaxed_in": "r²SCAN", "starting_structure": "a calculated one from the Materials Project"}, "ground_state": {"method": "r²SCAN", "program": "dft", "energy_above_hull_meV_per_atom": 0, "magnetic_order": "none"}, "notes_on_the_results": {"notes": ["The conductivity would be 12% higher without four-phonon scattering, and unchanged in the relaxation-time approximation.", "Our own correction for the longest sound waves, which phono3py's mesh samples poorly, gives 13% of the conductivity.", "A separate calculation of its harmonic spectrum, by frozen waves, found no imaginary mode at its own wavevectors."]}, "run_times": {"this_property": ["Drawing of randomly displaced supercells: 3 s on 4 vCPUs (AMD EPYC).", "r²SCAN single point, 66 runs: from 6 s (36 atoms, 12 k-points) to 50 s (60 atoms, 6 k-points) on 4 vCPUs, summing to 14 min.", "r²SCAN single point, 56 runs: from 5 s (60 atoms, 2×2×2 k-mesh) to 31 s (60 atoms, 9 k-points) on 16 vCPUs, summing to 13 min.", "r²SCAN DFPT permittivity and Born charges with their ground state (12 atoms, 72 k-points, 288-point k-mesh for the field's response in a reduced basis): 36 s on 16 vCPUs (AMD EPYC).", "phono3py and FourPhonon, phonon Boltzmann transport with three-phonon scattering and randomly sampled four-phonon processes, after a fit of force constants to given forces (12 atoms, 810 three-phonon q-points): 5.3 min on 16 vCPUs (AMD EPYC).", "Together these used 6.1 vCPU-hours."]}}